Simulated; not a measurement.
{"formula": "AuIn5Te8", "space_group": "C2", "property": "large polarons", "method": {"name": "r²SCAN+rVV10, by Fröhlich's model and Feynman's solution of it, from the band masses, the Born charges and the vibrations at Γ, with the response to a field in r²SCAN", "program": "dft", "known_error": "In our tests on six simple semiconductors and halides, the electrons' coupling lay within 20% of the value that follows from measurements in five (listed by Devreese, arXiv:cond-mat/0004497) and was half of it in CuCl (whose measured phonon we took from memory), and holes, edges of d or f bands and compounds of Pb, Bi or Po weren't tested."}, "notes": ["Spin–orbit coupling is left out. Where an edge is made of the levels of Au or In or Te, other than s levels, it can change that carrier's mass severalfold, and the other values change with the mass.", "Masses are in electron masses, at the polar phonons' energy from each band edge, and α is the Fröhlich coupling. The model leaves out short-range forces, which can trap a carrier whatever its α.", "The remaining notes are on the crystal's structure and ground state.", "The ground state's two gaps alone don't show whether spin–orbit coupling has inverted the bands.", "Without spin–orbit coupling, a narrow gap in r²SCAN+rVV10 of a compound of Sb, Te, Hg or Tl can be too wide as well as too narrow.", "With spin–orbit coupling a gap in r²SCAN+rVV10 is usually too narrow, unless the bands are inverted, so it needn't be nearer the real one than the gap without."], "caution": "Some of these results are doubtful; see the notes after them.", "values": {"electron_frohlich_coupling": 0.227, "electron_polaron_binding_meV": 3.9, "electron_polaron_mass_m_e": 0.12, "hole_frohlich_coupling": 0.373, "hole_polaron_binding_meV": 6.4, "hole_polaron_mass_m_e": 0.3, "mean_longitudinal_polar_phonon_meV": 17}, "structure": {"cell": {"a": 8.832, "b": 12.441, "c": 8.834, "beta": 90.15}, "sites": [["Au", "2a", 0, 0, 0], ["In", "2a", 0, 0.485, 0], ["In", "2b", 0, 0.0086, 0.5], ["In", "2b", 0, 0.4952, 0.5], ["In", "4c", 0.2367, 0.2466, 0.2431], ["Te", "4c", 0.0194, 0.6331, 0.2474], ["Te", "4c", 0.034, 0.1334, 0.7575], ["Te", "4c", 0.2396, 0.8619, 0.0261], ["Te", "4c", 0.2453, 0.8603, 0.4751]], "relaxed_in": "r²SCAN+rVV10", "starting_structure": "a guess, made by putting other elements into another crystal's structure, and relaxing or resizing it with learned potentials"}, "ground_state": {"method": "r²SCAN+rVV10", "program": "dft", "energy_above_hull_meV_per_atom": 0, "magnetic_order": "none"}, "notes_on_the_results": {"notes": ["ε∞ is 10.43 and ε₀ is 13.7, and 1/ε∞ − 1/ε₀, as a mean over directions, is 0.0230. The longitudinal polar modes that screen most lie between 9 and 23 meV.", "Electrons, at Γ: the conductivity mass is 0.12, and α uses ⟨√m⟩² = 0.12. Summed over the polar modes, α is 0.23, and with a mean phonon of 17 meV the length √(ħ/2mω) is 44.0 Å. The polaron is bound by 3.9 meV, and its mass is 0.12.", "Holes, at Γ: the conductivity mass is 0.28, and α uses ⟨√m⟩² = 0.31. Summed over the polar modes, α is 0.37, and with a mean phonon of 17 meV the length √(ħ/2mω) is 27.0 Å. The polaron is bound by 6.4 meV, and its mass is 0.30. With the band's anisotropy, the coupling adds to the polaron's mass, to first order, as α = 0.50 would in a round band. By direction and band, the masses run from about 0.083 to 0.96 or more, so one mass stands for them only roughly. At 0.30 Å⁻¹ from this edge the band is still within 0.05 eV of it, where even the heaviest fitted mass would put it 0.36 eV away. So the band is flatter along that way than the model takes it to be, or has another valley there, and these carriers' values are rough.", "Each band within 0.12 eV of an edge is calculated out to 0.4 Å⁻¹ from it, and interpolated smoothly between the calculated directions. The conductivity mass is from the carriers' mean squared speed in those bands, by Boltzmann's weights. Their kT is set to two fifths of the phonons' energy, so that a parabolic band's current would be carried at that energy.", "For the coupling and the range of masses, a band is taken as a parabola in each direction, which understates α and the polaron's mass where it flattens further out. Where it doesn't reach the phonons' energy, the parabola is fitted where it comes nearest to that, and is rough. In the coupling, a split-off band counts by its Boltzmann factor at 300 K, or is left out if it's over 0.04 eV away and flat in some direction. A polaron's mass is the conductivity mass times the factor that Feynman's whole solution gives for the ellipsoid that best fits its band.", "With so narrow a calculated gap, ε∞ and a light band's mass can be far off, and the polarons' values with them.", "Spin–orbit coupling may invert the bands, and these values, which leave it out, could then be far off."]}, "run_times": {"this_property": ["r²SCAN+rVV10 finite-difference Γ-point phonons with their ground state (14 atoms, 72 k-points): 21 min on 16 vCPUs (Intel Xeon).", "r²SCAN DFPT permittivity and Born charges with their ground state (14 atoms, 72 k-points, further k-points of its own for the field's response): 7.0 min on 16 vCPUs (Intel Xeon).", "r²SCAN+rVV10 single point with band energies, 5 runs (14 atoms, 48 k-points): from 12 s (bands at 5 k-points) to 54 s (bands at 105 k-points) on 16 vCPUs (Intel Xeon), summing to 2.1 min.", "Together these used 8.0 vCPU-hours."]}}